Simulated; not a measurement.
{"formula": "SrPd4O8", "space_group": "R-3m", "property": "altermagnetism and spin splitting", "method": {"name": "r²SCAN", "program": "dft", "known_error": "Its classing of a given order agreed with a second analysis for all 137 antiferromagnets in our tests, so it is as sure as the calculated order and structure."}, "notes": ["The remaining notes are on the crystal's structure and ground state.", "r²SCAN can choose the wrong magnetic order, or give one to a crystal that really has none."], "caution": "The crystal's structure or ground state is in some doubt; see the notes after the results.", "values": {"is_altermagnet": false, "largest_spin_moment_within_a_sphere_μB": 1.27}, "structure": {"cell": {"a": 6.192, "c": 17.914}, "sites": [["Sr", "3a", 0, 0, 0], ["Pd", "3b", 0, 0, 0.5], ["Pd", "9d", 0.5, 0, 0.5], ["O", "6c", 0, 0, 0.2213], ["O", "18h", 0.1535, 0.8465, 0.108]], "relaxed_in": "r²SCAN", "starting_structure": "a calculated one from the Alexandria database"}, "ground_state": {"method": "r²SCAN", "program": "dft", "energy_above_hull_meV_per_atom": 70, "magnetic_order": "antiferromagnetic"}, "notes_on_the_results": {"notes": ["In the calculated order, spins are opposed in 2/3 of the Pd1–Pd1 pairs at 6.19 Å and in 1/3 at 6.96 Å. An element's sites are numbered as they come in the structure. The real crystal's pattern can be another.", "It isn't an altermagnet, since a translation takes one spin's atoms to the other's, which makes the two spins' bands the same at every k-point. None of the orders that were searched is one.", "The remaining notes are on the crystal's structure and ground state.", "Without a U, the gap in r²SCAN of a compound with moments on an open d shell can be several times too narrow."]}}